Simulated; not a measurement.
{"material": "amorphous Si₇₈P₂₂ oxide", "family": "silicate glasses and oxynitrides", "design": {"base": "Si", "second": "P", "second_percent": 22, "third": null, "third_percent": 0, "fourth": null, "fourth_percent": 0, "nitrogen": 0}, "nominal_atomic_percent": {"O": 67.85, "P": 7.07, "Si": 25.08}, "method": "One cell of this glass, which learned potentials quenched from the melt and DFT then relaxed. One cell's values scatter about the glass's. Springs kept the hot anions from pairing. So fast a quench leaves more disorder than a real glass has, and the composition may really crystallise or unmix. VASP then calculated the cells in r²SCAN+rVV10 at one k-point, without spin. A learned potential proposes how the ions follow a strain or a field, and directions in which it slides are pinned. That can leave one cell's modulus a fifth too high. The moduli are Voigt's averages, an upper bound. Neighbours are counted within 1.32 times the cation's usual distance to its three nearest anions, and their means are over the cations. The mean bond length averages each kind of bond's median. The formation energy is from the elements' crystals and molecules, with no correction. The electrons' responses are plain r²SCAN's. The spectrum is of independent electrons on a finer mesh, with the empty bands raised by HSE06's shift. Tauc's line is fitted where α is 30,000 to 200,000 per cm, and no gap is given where it ends well below the cells' lowest transitions. The index is at 633 nm, from ε∞ in a finite field, with that spectrum's dispersion.", "check_against_measurements": {"summary": "Against measurements on dense films and bulk glasses of oxides and oxynitrides, this method's mean error, and its root-mean-square error in a change, were: density 1% low and 5% (45 cases); Young's modulus 18% low and 21% (29 cases); index 1% high and 3% (34 cases); dielectric constant κ 3% low and 37% (76 cases); Tauc gap 13% low and 23% (31 cases, and 1 with no value). Over amorphous materials of all sorts, they were 1% high and 2% for 50 bond lengths, and 1% high and 13% for 53 coordination numbers. No formation energy or thermal conductivity was compared.", "properties": {"density": {"bar": "met", "least_change_taken_as_resolved": "12%"}, "Young's modulus": {"bar": "missed, with an error in a change of 21% (23% among films), against a bar of 11% and 64% for predicting no change", "least_change_taken_as_resolved": "26%"}, "refractive index": {"bar": "missed, with an error in a change of 4.1% among films, against a bar of 3.5% and 19% for predicting no change", "least_change_taken_as_resolved": "7%"}, "dielectric constant κ": {"bar": "missed, with an error in a change of 37% (45% among films), against a bar of 15% and 90% for predicting no change", "least_change_taken_as_resolved": "57%"}, "Tauc gap": {"bar": "missed, with an error in a change of 23%, against a bar of 9% and 39% for predicting no change", "least_change_taken_as_resolved": "26%"}, "mean bond length": {"bar": "missed, with an error in a change of 2.7% among films, against a bar of 2% and 22% for predicting no change", "least_change_taken_as_resolved": "4%"}, "mean coordination number": {"bar": "missed, with an error in a change of 13% (15% among films), against a bar of 10% and 69% for predicting no change", "least_change_taken_as_resolved": "17%"}}}, "atoms_in_the_cell": {"O": 65, "P": 6, "Si": 25}, "density_g_per_cm3": 2.39, "youngs_modulus_gpa": 68.694, "mean_coordination": 4.065, "mean_bond_length_angstrom": 1.607, "formation_energy_ev_per_atom": -2.813, "bulk_modulus_gpa": 38.067, "shear_modulus_gpa": 28.64, "failures": [], "structure_from_the_learned_potential": {"cubic_cell_side_angstrom": 11.034, "positions_angstrom": {"O": [[5.676, 7.332, 10.234], [1.633, 8.073, 0.562], [8.156, 7.942, 3.576], [6.259, 3.83, 2.244], [2.854, 9.847, 1.731], [8.876, 6.323, 6.362], [10.351, 1.851, 7.784], [4.606, 5.638, 5.704], [9.889, 3.361, 2.357], [1.939, 5.694, 1.535], [4.392, 9.831, 3.76], [0.749, 3.369, 6.271], [5.568, 3.322, 4.698], [6.664, 2.797, 9.01], [7.631, 0.378, 9.398], [3.018, 3.673, 5.441], [7.809, 1.392, 7.036], [6.743, 9.922, 5.084], [1.263, 0.104, 10.206], [1.493, 5.888, 5.371], [9.64, 1.509, 5.246], [5.247, 0.119, 1.688], [3.671, 3.937, 2.388], [6.845, 1.471, 3.297], [10.6, 8.181, 7.121], [7.226, 9.336, 10.928], [0.354, 0.654, 3.638], [8.901, 3.701, 6.678], [1.232, 9.965, 7.93], [9.182, 10.487, 3.956], [1.357, 8.31, 3.089], [1.879, 1.553, 8.034], [5.0, 4.892, 9.375], [5.125, 8.557, 1.426], [10.735, 7.453, 4.653], [3.125, 7.073, 4.09], [4.391, 10.155, 6.356], [9.998, 7.669, 1.537], [1.771, 8.574, 5.708], [10.145, 3.868, 10.862], [9.687, 10.361, 10.587], [9.619, 5.274, 8.686], [0.803, 3.811, 8.856], [5.635, 9.276, 8.373], [8.675, 8.856, 5.614], [5.219, 5.996, 3.355], [10.582, 1.405, 0.724], [7.252, 9.924, 2.821], [1.314, 3.219, 1.14], [4.9, 5.569, 0.824], [5.461, 0.756, 7.878], [8.118, 3.614, 4.056], [7.107, 5.151, 7.864], [7.324, 7.095, 1.261], [0.548, 6.008, 10.28], [5.281, 7.837, 5.116], [3.514, 10.647, 8.732], [8.73, 5.557, 2.693], [5.025, 3.57, 7.196], [1.407, 3.953, 3.568], [7.764, 0.637, 0.937], [10.91, 10.495, 5.83], [0.46, 10.055, 1.439], [3.098, 6.455, 10.243], [10.304, 4.685, 4.505]], "P": [[1.529, 9.015, 1.774], [9.353, 4.369, 3.441], [4.809, 10.368, 7.892], [8.02, 9.376, 4.217], [4.488, 6.646, 4.553], [10.382, 0.278, 4.617]], "Si": [[5.002, 4.819, 2.186], [4.53, 3.976, 5.742], [2.089, 4.196, 2.162], [5.192, 9.485, 5.097], [1.947, 0.096, 8.739], [8.658, 5.12, 7.396], [0.736, 2.666, 7.722], [11.024, 11.003, 0.179], [6.803, 0.309, 2.185], [6.907, 1.331, 8.366], [8.696, 7.154, 2.164], [4.439, 9.823, 2.138], [0.642, 9.279, 6.633], [9.19, 2.131, 6.683], [6.375, 8.097, 0.451], [4.666, 6.096, 10.369], [1.489, 4.285, 5.145], [10.744, 2.963, 1.025], [9.694, 7.616, 5.881], [6.69, 3.033, 3.58], [1.775, 6.499, 0.14], [5.978, 4.126, 8.376], [1.381, 7.39, 4.622], [8.098, 10.661, 10.73], [10.784, 4.753, 9.663]]}}, "structure_relaxed_by_dft": {"cubic_cell_side_angstrom": 11.023, "positions_angstrom": {"O": [[5.668, 7.33, 10.224], [1.623, 8.075, 0.564], [8.156, 7.942, 3.572], [6.262, 3.828, 2.234], [2.851, 9.83, 1.734], [8.861, 6.313, 6.335], [10.34, 1.846, 7.785], [4.584, 5.626, 5.696], [9.89, 3.368, 2.358], [1.928, 5.698, 1.54], [4.389, 9.818, 3.762], [0.747, 3.36, 6.271], [5.57, 3.328, 4.695], [6.65, 2.794, 9.002], [7.621, 0.374, 9.392], [2.999, 3.653, 5.408], [7.8, 1.386, 7.027], [6.744, 9.918, 5.079], [1.271, 0.098, 10.208], [1.497, 5.873, 5.342], [9.639, 1.507, 5.242], [5.246, 0.114, 1.679], [3.669, 3.94, 2.383], [6.842, 1.469, 3.298], [10.591, 8.177, 7.111], [7.215, 9.331, 10.935], [0.348, 0.674, 3.623], [8.892, 3.697, 6.662], [1.23, 9.977, 7.911], [9.176, 10.482, 3.951], [1.363, 8.306, 3.084], [1.888, 1.563, 8.044], [4.984, 4.885, 9.372], [5.123, 8.532, 1.443], [10.729, 7.45, 4.644], [3.134, 7.069, 4.08], [4.391, 10.139, 6.36], [10.015, 7.663, 1.541], [1.781, 8.564, 5.707], [10.112, 3.856, 10.845], [9.684, 10.344, 10.575], [9.586, 5.267, 8.672], [0.79, 3.818, 8.855], [5.632, 9.26, 8.372], [8.666, 8.852, 5.606], [5.223, 5.985, 3.359], [10.571, 1.401, 0.735], [7.249, 9.913, 2.823], [1.312, 3.228, 1.11], [4.892, 5.58, 0.825], [5.453, 0.746, 7.874], [8.119, 3.615, 4.049], [7.074, 5.14, 7.827], [7.337, 7.081, 1.262], [0.522, 6.01, 10.28], [5.284, 7.823, 5.111], [3.516, 10.631, 8.727], [8.756, 5.562, 2.717], [4.992, 3.554, 7.191], [1.392, 3.927, 3.544], [7.773, 0.639, 0.94], [10.906, 10.484, 5.801], [0.464, 10.053, 1.453], [3.081, 6.456, 10.236], [10.312, 4.652, 4.517]], "P": [[1.525, 9.009, 1.776], [9.358, 4.363, 3.448], [4.807, 10.349, 7.89], [8.018, 9.371, 4.214], [4.49, 6.636, 4.55], [10.372, 0.283, 4.601]], "Si": [[5.004, 4.82, 2.179], [4.506, 3.959, 5.732], [2.087, 4.193, 2.149], [5.194, 9.474, 5.099], [1.954, 0.1, 8.738], [8.63, 5.117, 7.376], [0.737, 2.667, 7.724], [11.016, 10.989, 0.188], [6.802, 0.308, 2.183], [6.898, 1.326, 8.36], [8.708, 7.154, 2.171], [4.436, 9.808, 2.14], [0.645, 9.277, 6.62], [9.182, 2.126, 6.677], [6.374, 8.078, 0.457], [4.652, 6.099, 10.355], [1.46, 4.27, 5.122], [10.73, 2.962, 1.019], [9.684, 7.609, 5.872], [6.689, 3.033, 3.576], [1.755, 6.502, 0.142], [5.952, 4.117, 8.363], [1.39, 7.384, 4.612], [8.096, 10.646, 10.72], [10.749, 4.757, 9.654]]}}, "run_times": ["melt and quench on the learned potential PET-MAD-S 1.6, 6 runs (96 to 103 atoms): 3,250 to 7,016 s each on 4 vCPUs (AMD EPYC, Intel Xeon).", "r²SCAN+rVV10 relaxation in VASP, 6 runs (96 to 103 atoms): 324 to 518 s each on 16 vCPUs (AMD EPYC, Intel Xeon).", "r²SCAN response to a field in VASP, 4 runs (96 to 103 atoms): 623 to 1,949 s each on 16 vCPUs (AMD EPYC, Intel Xeon).", "r²SCAN response to a field in VASP (again, by damped steps, as the Born charges had missed their sum rule), 3 runs (99 to 103 atoms): 948 to 2,749 s each on 16 vCPUs (AMD EPYC, Intel Xeon).", "r²SCAN+rVV10 force constants in VASP, 4 runs (96 to 103 atoms): 485 to 705 s each on 16 vCPUs (AMD EPYC, Intel Xeon).", "r²SCAN+rVV10 elastic constants in VASP, 6 runs (96 to 103 atoms): 597 to 1,178 s each on 16 vCPUs (AMD EPYC).", "HSE06 levels in VASP, 4 runs (96 to 103 atoms): 113 to 207 s each on 16 vCPUs (AMD EPYC, Intel Xeon).", "r²SCAN optical spectrum in VASP, 4 runs (96 to 103 atoms): 426 to 812 s each on 16 vCPUs (AMD EPYC, Intel Xeon)."]}